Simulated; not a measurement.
{"formula": "V4Cr3Co", "space_group": "Pmmm", "property": "Bader charges", "method": {"name": "r²SCAN, with Bader's analysis of the density", "program": "our DFT code", "known_error": "In our tests on over 100 crystals, our DFT code's and VASP's mean charges of an element differed by 0.01 e in the median, and by about 0.3 e at most, in perchlorates, where our DFT code's match a calculation with all the electrons."}, "notes": ["Sites are numbered by element in the order of the structure's list, and are given only where an element's atoms differ by 0.05 e or more.", "A Bader charge is not an oxidation state: in a salt it's usually smaller, and in an alloy it also counts how the atoms share the space.", "Our own script averages the atoms' charges, and gives any maximum of the density on a bond between two like atoms of a non-metal or metalloid to those atoms.", "Electrons between the atoms, as in an electride, count as an atom's unless the density has a maximum there.", "The remaining notes are on the crystal's structure and ground state.", "r²SCAN puts the magnetic metals Cr, Fe and Co too low in energy beside many of their compounds, so one that has been made can seem unstable, most of all where that element is among its competing phases.", "r²SCAN can give a metal moments that are too large, or that the real one lacks, and can choose the wrong order."], "caution": "The crystal's structure or ground state is in some doubt; see the notes after the results.", "structure": {"cell": {"a": 2.94, "b": 4.128, "c": 8.202}, "sites": [["V", "1a", 0, 0, 0], ["V", "1c", 0, 0, 0.5], ["V", "2r", 0, 0.5, 0.2497], ["Cr", "1f", 0.5, 0.5, 0], ["Cr", "2s", 0.5, 0, 0.2553], ["Co", "1h", 0.5, 0.5, 0.5]], "relaxed_in": "r²SCAN", "starting_structure": "a calculated one from the Alexandria database"}, "values": {"mean_charges_e": {"V": 0.58, "Cr": -0.4, "Co": -1.15}, "charges_of_unlike_sites_e": {"V1": 0.52, "V2": 0.67, "V3": 0.57, "Cr1": -0.47, "Cr2": -0.36}, "mean_basin_volumes_Å3": {"V": 11.0, "Cr": 13.5, "Co": 15.1}}, "ground_state": {"method": "r²SCAN", "program": "our DFT code", "energy_above_hull_meV_per_atom": 46, "magnetic_order": "ferrimagnetic", "kind_of_order_is_decided_in_this_method": false}, "notes_on_the_results": {"notes": ["The remaining notes are on the crystal's structure and ground state.", "The magnetic order is undecided, since the lowest states are too close to rank with confidence."]}, "run_times": {"this_property": ["Our DFT code, r²SCAN single point with Bader charges (8 atoms, 864 k-points, spin-polarised): 45 s on 16 vCPUs (AMD EPYC)."]}}